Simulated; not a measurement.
{"formula": "TbAl4", "space_group": "Imma", "property": "relaxed structure and formation energy", "method": {"name": "r²SCAN", "program": "our DFT code", "known_error": "On compounds of trivalent lanthanides with 4f in the core in our tests, it missed measured volumes by 1.5% and five formation enthalpies by 0.1 eV per atom on average. Its competing phases and elements may have used one too. Put on one zero, their energies agreed within 0.13 meV per atom in nine of ten, but about one magnetic run in fifty ended in another state."}, "notes": ["A learned potential took the relaxation's first steps, and DFT finished it. No distortion of lower symmetry was looked for, except any that an order of spins or orbitals brings, so the crystal may be unstable against one.", "The hull is built from a list of measured and predicted phases of these elements, in the same method. Most of those were relaxed by a learned potential and then loosely by DFT, which in a few left the potential's cell as it was.", "The states at the Fermi level are averaged over about 0.1 eV.", "A label such as Al1 counts that element's sites, in the structure's order.", "The formation energy is relative to hcp Tb (taken without spin, though weak 5d moments would lower it by about 20 meV per atom) and fcc Al.", "Tb is calculated as trivalent, with its 4f electrons held in the core, so their moment and levels are left out. Its PAW file is pslibrary's, regenerated with an added f projector that was set by agreement with VASP.", "Holding 4f in the core leaves false steps in formation energy from one lanthanide to the next. The energy above the hull mostly cancels these steps. A frozen 4f shell overstates the lanthanides' contraction. In our r²SCAN tests against measured cells, insulators' volumes were typically 2% too large with Pr or Nd and 1 to 2% too small with Dy to Tm, against 0.5% too large with Y, La or Lu."], "structure": {"cell": {"a": 4.405, "b": 6.258, "c": 13.672}, "sites": [["Tb", "4e", 0, 0.25, 0.3875], ["Al", "4a", 0, 0, 0], ["Al", "4e", 0, 0.25, 0.6134], ["Al", "8h", 0, 0.0366, 0.8019]], "relaxed_in": "r²SCAN", "before_relaxation": {"source": "a calculated one from the Materials Project", "space_group": "Imma", "cell": {"a": 4.413, "b": 6.258, "c": 13.64}, "sites": [["Tb", "4e", 0, 0.25, 0.3872], ["Al", "4a", 0, 0, 0], ["Al", "4e", 0, 0.25, 0.6134], ["Al", "8h", 0, 0.0372, 0.8017]]}}, "values": {"formation_energy_eV_per_atom": -0.375, "energy_above_hull_meV_per_atom": 13, "band_gap_eV": 0.0, "states_at_fermi_level_per_eV_per_atom": 0.25, "unenhanced_sommerfeld_coefficient_mJ_per_K2_per_mol_of_atoms": 0.6, "density_g_per_cm3": 4.7, "volume_Å3_per_atom": 18.84, "magnetic_order_without_4f_moments": "none", "dimensions_of_bonding": 3, "is_polar": false, "nearest_neighbours_Å": {"Al–Al": 2.62, "Tb–Al": 3.07}, "neighbours": {"Tb": "13 Al at 3.07 to 3.15 Å", "Al1": "8 Al (2 at 2.72, 4 at 3.11 and 2 at 3.13 Å, the nearest two 180° apart) and 4 Tb at 3.11 Å [cuboctahedron]", "Al2": "10 Al (4 at 2.82, 2 at 2.90 and 4 at 3.11 Å) and 3 Tb (1 at 3.09 and 2 at 3.13 Å)", "Al3": "7 Al at 2.62 to 2.90 Å and 3 Tb (2 at 3.07 and 1 at 3.15 Å)"}, "lowest_mixture_of_other_formulas": [{"formula": "TbAl3", "space_group": "P6_3/mmc", "share_of_atoms": 0.8, "formation_energy_eV_per_atom": -0.485, "structure_is_from": "the Materials Project"}, {"formula": "Al", "share_of_atoms": 0.2}], "energy_above_that_mixture_meV_per_atom": 13}, "measured": ["Measured on TbAl4 (phase not stated): density 4.661 g/cm³ (X-ray density)."], "notes_on_the_results": {"notes": ["Learned potentials relaxed some other structures of this formula and put them higher, and DFT didn't calculate them. The nearest is in space group I4/mmm, and is estimated to lie about 80 meV per atom higher.", "The relaxed crystal is itself among the listed phases, one from the Materials Project, and the Materials Project or the COD lists a sample in its space group.", "No moments survive from a start with parallel spins.", "Its electrons could fill whole bands, but these overlap the next by at least 1.13 eV."]}, "run_times": {"relaxation_and_ground_state": ["Our DFT code, r²SCAN single point, 4 runs (10 atoms): from 7 s (200 k-points, light settings) to 13 s (480 k-points) on 4 vCPUs (AMD EPYC), summing to 41 s.", "Our DFT code, r²SCAN relaxation (10 atoms, 192 k-points, 5 steps): 9 s on 16 vCPUs (AMD EPYC).", "Our DFT code, r²SCAN single point with band energies (10 atoms, 240 k-points, bands at 220 k-points): 12 s on 16 vCPUs (AMD EPYC).", "Together these used 8.3 vCPU-minutes."]}}